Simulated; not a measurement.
{"formula": "Ag4OF2", "space_group": "C2/m", "property": "orbital make-up of the electronic states", "method": {"name": "r²SCAN, with Löwdin's projections of the states", "program": "our DFT code", "known_error": "In our tests on 61 crystals, our DFT code and VASP agreed within 0.05 eV on a centre and 1 point on a share nine times in ten, but another choice of orbitals often changes a share by 10 to 60% of itself, and typically moves a centre by 0.1 eV, or by 0.3 for an early metal's d and 0.7 for a metal's p."}, "notes": ["Our DFT code projects the states on free atoms' orbitals, made orthogonal by Löwdin's method, and our own script averages over energy, so counts and shares are approximate.", "A shell's centre is the mean energy of the middle 80% of its filled states, over all its element's atoms, and its marks are the means around their 10% and 90% points. Its count includes its share of the bonds, so a formally empty shell has one too.", "What a shell has below the lowest energy that is counted, as in the 2s bands of N, O and F, is left out, so its count can be short.", "Energies are from the Fermi level, and states are counted down to −12 eV. A shell may have gaps between its marks, so its centre is a mean and needn't be a level. Weight in a distant band can pull a mark far out, and the centre too.", "Densities of states are of both spins, and are converged to about 5%, except beside narrow peaks and in dips. Those at the Fermi level are averaged over about 0.1 eV, so beside a steep edge they take in its tail.", "The rest of the states lies in shells that aren't named, such as most elements' outer s, or in no orbital, as between the atoms. Most metals' empty p shells aren't projected on, so their neighbours' counts and shares take in part of that weight.", "The remaining notes are on the crystal's structure and ground state.", "Without a U, r²SCAN can turn an insulating oxide or halide with moments into a metal."], "caution": "The crystal's structure or ground state is in some doubt; see the notes after the results.", "structure": {"cell": {"a": 12.946, "b": 3.073, "c": 5.554, "beta": 115.11}, "sites": [["Ag", "4i", 0.1025, 0, 0.444], ["Ag", "4i", 0.3923, 0, 0.1025], ["O", "2a", 0, 0, 0], ["F", "4i", 0.2525, 0, 0.2594]], "relaxed_in": "r²SCAN", "starting_structure": "a calculated one from the Alexandria database"}, "values": {"filled_shells": {"Ag 4d": {"electrons_per_atom": 9.8, "centre_eV": -2.94, "lower_mark_eV": -4.8, "upper_mark_eV": -1.5}, "O 2p": {"electrons_per_atom": 5.0, "centre_eV": -3.39, "lower_mark_eV": -5.8, "upper_mark_eV": -0.6}, "F 2p": {"electrons_per_atom": 5.7, "centre_eV": -4.38, "lower_mark_eV": -5.7, "upper_mark_eV": -1.8}}, "states_at_the_fermi_level_per_eV_per_atom": 0.05, "mean_states_per_eV_per_atom_in_ranges_from_the_fermi_level": {"−1.5 to 0 eV": 0.55, "−0.3 to 0 eV": 0.052, "0 to 0.3 eV": 0.18, "0 to 1.5 eV": 0.12}, "shares_at_the_fermi_level_percent": {"O 2p": 39, "Ag 4d": 31, "F 2p": 6, "the rest": 23}, "states_at_the_fermi_level_per_eV_per_atom_of_its_element": {"Ag 4d": 0.027, "O 2p": 0.14, "F 2p": 0.011}}, "ground_state": {"method": "r²SCAN", "program": "our DFT code", "energy_above_hull_meV_per_atom": 52, "magnetic_order": "antiferromagnetic"}, "notes_on_the_results": {"notes": ["Within 1.5 eV of the Fermi level the density of states, per eV and atom and averaged over about 0.1 eV, is highest (0.96) at −0.70 eV. It stays above half of that from −1.33 to −0.38 eV. Within 1.5 eV of the Fermi level it is lowest (0.036) at −0.10 eV.", "The remaining notes are on the crystal's structure and ground state.", "DFT often gives a metal weak moments that the real one lacks, so this one's may not be real."]}, "run_times": {"this_property": ["Our DFT code, r²SCAN single point with density of states (14 atoms, 12×12×12 k-mesh, 22×22×22 k-mesh for the density of states, spin-polarised): 6.3 min on 16 vCPUs (AMD EPYC)."]}}